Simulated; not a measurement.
{"formula": "SrAs", "space_group": "P-62m", "property": "point defect", "of": {"defect": "Sn on As's site", "site": ["As", "4h", "1/3", "2/3", 0.2076]}, "method": {"name": "DD-RSH-CAM supercell at one k-point, with the atoms held where r²SCAN+rVV10 left them after a search in PBEsol, and corrected for its size", "program": "VASP 6.6.1, with our DFT code for the band gap and the permittivities, and pydefect 0.10.1 for the correction", "known_error": "Four deep acceptors' levels were 0.4 to 1.2 eV deeper than measured."}, "notes": ["Charges from +3 to −1 were calculated, in a supercell of 48 atoms whose images lie 10.3 Å apart. There, at one mean-value k-point, away from Γ, VASP relaxed 15 defect structures with PBEsol, and then, with r²SCAN+rVV10, the best at each charge that the defect held. A relaxation stops, often at its first step in the second functional, once it is predicted to gain under 4 meV more in the first or 8 meV in the second, and that gain is counted. One that runs out of steps may have up to 50 meV left. The size correction (after Kumagai and Oba) uses a static permittivity of 9.4 to 15.6 by axis. Of two sites it is on the one that is lowest at a charge of −1, by 0.05 eV in PBEsol. Its other charges were started only there, and on another site its levels may differ.", "VASP then ran DD-RSH-CAM on four of the defect's structures and on the perfect cell, with the atoms held. Those are the states that were stable in r²SCAN or might become so, and the hybrid hasn't tested any other charge. The valence-band top is the perfect cell's highest level, moved by r²SCAN's step from its k-point to the true top, and the gap of 0.9 eV is DD-RSH-CAM's by our DFT code. DD-RSH-CAM's share of exact exchange falls from 100% at short range to 14% at long range, which is the inverse of the crystal's electronic permittivity, and is half way between at 0.4 Å.", "Each charge's spin was chosen at a k-point that splits degenerate levels, and in PBEsol unless another came close there, so a higher one may be the true one. Only the nearest neighbours are listed, so longer bonds may be left out."], "caution": "Some of these results are doubtful; see the notes after them.", "values": {"host_band_gap_eV": 0.86}, "structure": {"cell": {"a": 8.268, "c": 6.188}, "sites": [["Sr", "3f", 0.3116, 0, 0], ["Sr", "3g", 0.646, 0, 0.5], ["As", "2e", 0, 0, 0.298], ["As", "4h", "1/3", "2/3", 0.2076]], "relaxed_in": "r²SCAN+rVV10", "starting_structure": "a calculated one from the Materials Project"}, "ground_state": {"method": "r²SCAN+rVV10", "program": "our DFT code", "energy_above_hull_meV_per_atom": 0, "magnetic_order": "none"}, "notes_on_the_results": {"notes": ["As the Fermi level rises through the gap, the defect's charge seems to go from +1 to −1. (+1/−1) isn't settled: at a charge of 0, a further electron may well be held like the one before it, but this method can't show by how much. Whatever that state's energy, the charges +1 and −1 cross 0.65 eV above the valence-band top and 0.22 eV below the conduction-band bottom, so the donor level is at least that deep. The charge of −1 may not be stable at all, since the state at a charge of 0 may lie lower.", "Counting from the valence-band top, the study from r²SCAN+rVV10's energies, in HSE06's gap of 0.7 eV, has (+1/−1) unsettled at 0.47 eV.", "At a charge of −1, it has 1 As at 2.70 Å and 6 Sr at 3.18 to 3.25 Å, where As had 1 As at 2.57 Å and 6 Sr at 3.13 to 3.23 Å. At a charge of +1, with two unpaired electrons and 48% of the atoms' spin on one Sn, it has 1 As at 2.60 Å and 3 Sr at 3.27 to 3.30 Å, where As had 1 As at 2.57 Å and 3 Sr at 3.13 Å.", "Not every starting structure settled in the search for a distortion that traps a hole at a charge of −1, so a lower state at a charge of 0 may have been missed.", "The remaining notes are on the crystal's structure and ground state.", "In r²SCAN+rVV10, a gap as narrow as this crystal's is often half the real one, or less."]}, "run_times": {"this_property": ["Our DFT code, r²SCAN DFPT permittivity and Born charges with their ground state (12 atoms, 80 k-points, 252-point k-mesh for the density and further k-points of its own for the field's response): 86 s on 16 vCPUs (AMD EPYC).", "Our DFT code, RPA@r²SCAN dielectric matrix at one q-point with its ground state (12 atoms, 2 k-points, 1,528 empty bands, 150 eV screening cutoff): 41 s on 16 vCPUs (AMD EPYC).", "Our DFT code, DD-RSH-CAM single point (12 atoms, 80 k-points): 1.7 min on 16 vCPUs (AMD EPYC).", "Our DFT code, DD-RSH-CAM's screened stand-in single point with band energies (12 atoms, 80 k-points, bands at 1 k-point): 2.2 min on 16 vCPUs (AMD EPYC).", "Our DFT code, r²SCAN single point, 2 runs (12 atoms): 14 s (36 k-points) and 22 s (150 k-points) on 4 vCPUs (AMD EPYC).", "Our DFT code, r²SCAN single point with band energies (12 atoms, 80 k-points, bands at 64 k-points): 15 s on 16 vCPUs (AMD EPYC).", "Our DFT code, r²SCAN single point with band energies, 3 runs (12 atoms, 80 k-points): from 16 s (bands at 6 k-points) to 21 s (bands at 12 k-points) on 4 vCPUs (AMD EPYC), summing to 54 s.", "Our DFT code, HSE06 single point with band energies (12 atoms, 80 k-points, bands at 1 k-point): 72 s on 16 vCPUs (AMD EPYC).", "Our DFT code, r²SCAN DFPT Γ-point phonons, permittivity and Born charges with their ground state (12 atoms, 80 k-points, 252-point k-mesh for the density and further k-points of its own for the field's response): 2.8 min on 16 vCPUs (AMD EPYC).", "pydefect, finite-size charge corrections, 21 runs: 2 to 3 s each on 4 vCPUs, summing to 45 s.", "Its runs, timed or not, include those on the perfect crystal, and the semilocal search for the defect's structures."]}}